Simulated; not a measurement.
{"formula": "SrLaCuAlO5", "space_group": "Pbcm", "property": "lattice thermal conductivity", "of": {"temperature_K": 300}, "method": {"name": "harmonic phonons by finite displacements in r²SCAN", "program": "Our DFT code for the forces and phonopy 4.13 for the interpolation, with our own scripts for the force constants and sums", "known_error": "In our tests of r²SCAN, 11 of 136 crystals with a measured structure had an imaginary mode, and in 7 crystals whose lowest mode was at 20i to 73i cm⁻¹, VASP's lay within 9 cm⁻¹ of it."}, "notes": ["Wavevectors q are in the reciprocal axes of the conventional cell.", "The remaining notes are on the crystal's structure and ground state.", "r²SCAN can choose the wrong magnetic order, or give one to a crystal that really has none."], "caution": "The crystal's structure or ground state is in some doubt; see the notes after the results.", "structure": {"cell": {"a": 7.952, "b": 11.031, "c": 5.435}, "sites": [["Sr", "4d", 0.2591, 0.0965, 0.25], ["La", "4d", 0.1913, 0.6338, 0.25], ["Cu", "4d", 0.0225, 0.3735, 0.25], ["Al", "4d", 0.4946, 0.3415, 0.25], ["O", "4a", 0, 0, 0], ["O", "4c", 0.0308, 0.25, 0], ["O", "4c", 0.4365, 0.25, 0], ["O", "4d", 0.2851, 0.8557, 0.25], ["O", "4d", 0.3783, 0.4746, 0.25]], "relaxed_in": "r²SCAN", "starting_structure": "a calculated one from the Materials Project"}, "values": {"conductivity_W_per_m_K": null}, "ground_state": {"method": "r²SCAN", "program": "our DFT code", "energy_above_hull_meV_per_atom": 34, "magnetic_order": "antiferromagnetic"}, "notes_on_the_results": {"notes": ["No conductivity was calculated, since the Boltzmann equation needs every phonon to be real.", "There are imaginary modes at 1 of the 8 wavevectors that were calculated. The lowest calculated mode is 22i cm⁻¹ at q = (1/2, 0, 0). It has 38% of its kinetic energy on Sr, 32% on La, 16% on O and 13% on Cu, and moves the atoms mostly along c. So the crystal would probably distort at 0 K, unless zero-point motion prevents it. Heat can make such a structure stable, which harmonic phonons can't show.", "The remaining notes are on the crystal's structure and ground state.", "Without a U, the gap in r²SCAN of a compound with moments on an open d shell can be several times too narrow."]}, "run_times": {"this_property": ["Our DFT code, r²SCAN single point, 148 runs (spin-polarised): from 61 s (36 atoms, 128 k-points) to 9.2 min (72 atoms, 64 k-points) on 16 vCPUs, summing to 7.8 h.", "Our DFT code, PBEsol+U single point, 2 runs (36 atoms, 24 k-points, spin-polarised): 68 to 72 s each on 4 vCPUs (Intel Xeon).", "Our DFT code, PBEsol+U single point, 2 runs (36 atoms, 96 k-points, spin-polarised): 30 to 38 s each on 16 vCPUs (AMD EPYC).", "Our DFT code, PBEsol+U search for the lowest filling of the orbitals (36 atoms, 8 k-points, spin-polarised, light settings): 58 s on 4 vCPUs (Intel Xeon).", "Our DFT code, PBEsol+U relaxation (36 atoms, 54 k-points, spin-polarised, 6 steps): 59 s on 16 vCPUs (AMD EPYC).", "Our DFT code, PBEsol+U single point with band energies, 3 runs (36 atoms, 96 k-points, spin-polarised): from 43 s (bands at 7 k-points) to 2.2 min (bands at 39 k-points) on 16 vCPUs, summing to 4.5 min.", "Our DFT code, PBEsol+U DFPT permittivity and Born charges with their ground state (36 atoms, 48 k-points, further k-points of its own for the field's response, spin-polarised): 2.3 min on 16 vCPUs (AMD EPYC).", "phonopy, phonon spectrum and thermal properties from given force constants (36 atoms): 7 s on 4 vCPUs (AMD EPYC).", "phonopy, phonon density of states from given force constants (36 atoms): 3 s on 4 vCPUs (AMD EPYC).", "Together these used 127 vCPU-hours."]}}